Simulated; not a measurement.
{"formula": "Ca5P8", "space_group": "C2/m", "property": "thermal expansion", "method": {"name": "the quasi-harmonic approximation to first order (Grüneisen's relation), by finite displacements in r²SCAN", "program": "The DFT code for the forces and stresses, with our own scripts for the phonons and their sums", "known_error": "In our test of r²SCAN on 31 insulators without moments, mostly simple and all bonded in three dimensions, the mean coefficient near 300 K was typically 9% from the measured one, and nine in ten were within 20%, while the seven whose axes were compared, all uniaxial, were typically 1 × 10⁻⁶/K off along an axis and 4 at worst, which a crystal that expands more may exceed."}, "notes": ["The phonons are frozen waves at 3 special wavevectors, in supercells of up to 26 atoms, with the crystal pulled and pushed by up to 0.8%.", "The modes and the stiffness are kept as at 0 K, so above 300 K a real crystal's coefficient usually rises further than these do.", "The full quasi-harmonic approximation, which lets the crystal soften as it swells, tends to overshoot in insulators. Here the full approximation takes each frequency as a straight line in the strain. In our test on seven cubic crystals, a fifth to a third of its rise over the first-order value came from that simplification.", "The listed modes are at the volume of 0 K, and their Grüneisen parameters are for pressure from all sides. A single mode's is less sure than a group's, above all at a low frequency.", "Left out are defects, melting and other changes of phase, and any anharmonicity beyond the modes' shift with strain.", "A mean coefficient is over the directions, and at one temperature unless a range is named. The bulk moduli are Reuss's bound. Those at 0 and 300 K are the static lattice's at those temperatures' volumes, so they have only the softening that comes from swelling. The modes are grouped by frequency, and their Grüneisen parameters are weighted by heat capacity. Those, the thermal pressures and any compliances are at the volume of 0 K with zero-point motion, and the mean coefficient is the thermal pressure over three times the modulus there.", "Wavevectors q are in the reciprocal axes of the conventional cell. After ≡ comes the shortest equivalent one.", "The remaining notes are on the crystal's structure and ground state.", "The gap in r²SCAN is typically 20 to 30% too narrow, by our tests."], "caution": "Some of these results are doubtful; see the notes after them.", "values": {"mean_linear_expansion_at_300_K_1e-6_per_K": 12.1, "expansion_by_axis_at_300_K_1e-6_per_K": {"a": 12.0, "b": 10.2, "c": 15.3}, "principal_expansions_at_300_K_1e-6_per_K": [10.2, 10.7, 15.5], "mean_linear_expansion_by_temperature_1e-6_per_K": {"100 K": 7.0, "200 K": 10.9, "300 K": 12.1, "400 K": 12.7, "500 K": 12.9, "700 K": 13.1, "1000 K": 13.3, "1300 K": null}, "mean_linear_expansion_from_300_to_1000_K_1e-6_per_K": 13.0, "fully_quasi_harmonic_expansion_at_300_K_1e-6_per_K": 12.9, "mean_gruneisen_parameter_at_300_K": 1.23, "mean_frequency_by_third_of_the_modes_cm-1": {"lowest": 126, "middle": 217, "highest": 360}, "gruneisen_parameter_by_third_of_the_modes": {"lowest": 1.3, "middle": 1.4, "highest": 0.9}, "part_of_mean_expansion_by_third_of_the_modes_1e-6_per_K": {"lowest": 4.8, "middle": 4.7, "highest": 2.7}, "thermal_pressure_at_300_K_MPa_per_K": 2.0, "zero_point_swelling_percent_of_volume": 0.61, "volume_at_300_K_Å3_per_atom": 22.8, "density_at_300_K_g_per_cm3": 2.51, "static_bulk_modulus_GPa": 56, "bulk_modulus_at_0_K_GPa": 55, "bulk_modulus_at_300_K_GPa": 53, "heat_capacity_at_constant_pressure_at_300_K_J_per_K_mol_atoms": 22.4, "specific_heat_at_300_K_J_per_g_K": 0.651, "calculated_wavevectors": [{"at": "q = (0, 0, 1/2)", "percent_of_zone": 25.0, "modes_as_cm-1_and_gruneisen_parameter": [[77, 4.2], [84, 2.8], [92, 1.8], [96, 1.9], [120, 1.9], [123, 0.2], [131, 1.2], [140, 1.3], [142, 0.8], [152, 0.8], [153, 0.9], [155, 1.0], [158, 1.0], [184, 1.04], [185, 1.11], [187, 1.25], [190, 1.48], [194, 1.1], [207, 1.46], [216, 1.33], [220, 1.41], [226, 1.82], [237, 1.56], [243, 1.19], [249, 1.61], [264, 1.57], [265, 1.29], [267, 0.94], [272, 0.86], [277, 1.22], [307, 1.12], [319, 0.97], [335, 0.91], [380, 0.66], [428, 0.8], [452, 0.66], [454, 0.75], [463, 0.62], [466, 0.69]]}, {"at": "q = (1/2, 1/2, 1/2)", "percent_of_zone": 50.0, "modes_as_cm-1_and_gruneisen_parameter": [[84, 4.0], [99, 0.5], [100, 1.1], [103, 0.8], [110, 0.6], [115, 1.6], [120, 0.5], [128, 0.6], [138, 1.2], [146, 1.4], [155, 1.5], [162, 1.6], [175, 1.08], [177, 1.1], [180, 1.35], [193, 1.86], [204, 1.2], [211, 1.57], [212, 1.03], [219, 1.71], [223, 1.37], [230, 0.92], [239, 1.3], [239, 1.53], [245, 1.3], [254, 1.46], [266, 1.61], [268, 1.34], [271, 0.84], [275, 1.23], [279, 1.21], [289, 0.75], [339, 0.92], [368, 0.8], [428, 0.79], [454, 0.66], [474, 0.69], [480, 0.6], [482, 0.67]]}, {"at": "q = (1, 0, 1/2) ≡ (0, 1, 1/2)", "percent_of_zone": 25.0, "modes_as_cm-1_and_gruneisen_parameter": [[83, 4.0], [101, 0.3], [106, 0.7], [118, 1.3], [121, 0.8], [121, 1.5], [122, 0.9], [131, 0.7], [134, 1.1], [140, 1.4], [150, 1.1], [165, 0.9], [167, 1.0], [184, 1.21], [185, 1.83], [187, 1.57], [191, 1.62], [200, 1.45], [214, 1.0], [216, 1.18], [228, 1.48], [233, 1.78], [238, 1.66], [239, 1.18], [243, 0.94], [256, 1.52], [262, 1.41], [271, 1.37], [274, 1.19], [278, 1.19], [281, 1.14], [291, 0.66], [335, 0.96], [370, 0.77], [428, 0.79], [468, 0.74], [472, 0.6], [473, 0.68], [478, 0.58]]}]}, "structure": {"cell": {"a": 6.911, "b": 11.901, "c": 7.487, "beta": 108.2}, "sites": [["Ca", "2a", 0, 0, 0], ["Ca", "4g", 0, 0.325, 0], ["Ca", "4h", 0, 0.1654, 0.5], ["P", "4i", 0.2784, 0, 0.7422], ["P", "4i", 0.4475, 0, 0.3366], ["P", "8j", 0.2315, 0.3476, 0.7401]], "relaxed_in": "r²SCAN", "starting_structure": "a calculated one from the Materials Project"}, "ground_state": {"method": "r²SCAN", "program": "dft", "energy_above_hull_meV_per_atom": 0, "magnetic_order": "none"}, "notes_on_the_results": {"notes": ["As a check, a set that samples the zone more coarsely (one special wavevector, in a supercell of 26 atoms) gives a mean coefficient of 12.0 × 10⁻⁶/K and a mean Grüneisen parameter of 1.22, both at 300 K. In one direction the two sets' coefficients differ by up to 0.9 × 10⁻⁶/K. Both sets were chosen by the learned potentials PET-OMAD and PET-MAD, which give 11.8 and 13.1 × 10⁻⁶/K for the mean coefficient at 300 K, on structures that the potentials relaxed and DFT didn't.", "By 1300 K its length in one direction has changed by over 1.7%, beyond which this first-order theory isn't trusted. At face value, and if the crystal stays solid, its mean coefficient is 13.3 × 10⁻⁶/K at 1300 K, which isn't counted as a result.", "In the coarser set of wavevectors, the Grüneisen parameters of the groups of modes differ by up to 0.10, and their mean frequencies by up to 1%.", "No mode at these wavevectors has a negative Grüneisen parameter.", "In so low a symmetry the expansion's principal directions needn't be the cell's axes. That of the lowest coefficient lies at 90° to a, 0° to b and 90° to c, and that of the highest at 58° to a, 90° to b and 13° to c. At the rate that holds at 300 K, β changes by +0.19° for each 1000 K.", "In DFT the crystal has no imaginary mode at the wavevectors that were calculated for these numbers, near the volume that zero-point motion gives it. It is stable throughout the zone in the learned potentials PET-OMAD, PET-MAD and PET-OMat, on structures that the potentials relaxed and DFT didn't.", "A separate calculation of its harmonic spectrum, by frozen waves, found no imaginary mode at its own wavevectors."]}, "run_times": {"this_property": ["The learned potential PET-OMAD, relaxation, and quasi-harmonic phonons in supercells (13-atom unit cell): 3.5 min on 4 vCPUs (AMD EPYC).", "The learned potential PET-MAD, relaxation, and quasi-harmonic phonons in supercells (13-atom unit cell): 4.2 min on 4 vCPUs (AMD EPYC).", "The learned potential PET-OMat, relaxation, and quasi-harmonic phonons in supercells (13-atom unit cell): 3.5 min on 4 vCPUs (AMD EPYC).", "r²SCAN single point, 50 runs (13 atoms, 84 k-points): 9 to 44 s each on 4 vCPUs, summing to 16 min.", "r²SCAN single point, 360 runs (26 atoms): from 8 s (45 k-points) to 44 s (48 k-points) on 16 vCPUs, summing to 2.0 h.", "Together these used 34 vCPU-hours."]}}